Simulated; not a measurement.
{"formula": "FeRhSb6", "space_group": "C2/m", "property": "magnetic ground state among collinear orders", "method": {"name": "r²SCAN", "program": "dft", "known_error": "On metals of V to Ni other than oxides and halides in our tests, it told rightly whether a magnet has a net moment or is an antiferromagnet in 82 of 96, made strong magnets' net moments 14% too large on average, and gave moments to 13 of 22 that have no magnetic order. Its competing phases and elements may have used any of our builds. Put on one zero, their energies agreed within 0.13 meV per atom in nine of ten, but about one magnetic run in fifty ended in another state."}, "notes": ["The moments are spins alone, and a site's is that within a sphere whose radius is about 0.4 of its atom's shortest bond.", "The values with spin–orbit coupling rest on a further run, with no atom moved and the spins started along c. All the others leave it out.", "r²SCAN puts the magnetic metals Cr, Fe and Co too low in energy beside many of their compounds, so one that has been made can seem unstable, most of all where that element is among its competing phases.", "Plain r²SCAN's moments in the antiferromagnetic metals that we tested were about right where the measured ones are large, but 1 to 2 μB too high where those are about 2 μB or less. Plain r²SCAN also gives moments, small or large, to many metals that have no magnetic order."], "caution": "Some of these results are doubtful; see the notes after them.", "values": {"magnetic_order": "antiferromagnetic", "kind_of_order_is_decided_in_this_method": true, "net_moment_μB_per_formula_unit": 0.0, "site_moments_μB": {"Fe": [1.56, -1.56]}, "with_spin_orbit": {"sizes_of_spin_moments_μB": {"Fe": 1.57}}, "without_it_on_the_same_k_points": {"sizes_of_spin_moments_μB": {"Fe": 1.57}}, "list_of_orders": [{"order": "the ground state's order (spins opposed in all of the Fe–Fe pairs at 4.63 Å, all at 6.52 Å and none at 6.55 Å)", "energy_meV_per_magnetic_atom": -24}, {"order": "spins opposed in all of the Fe–Fe pairs at 4.63 Å, none at 6.52 Å and none at 6.55 Å", "energy_meV_per_magnetic_atom": -24}, {"order": "spins opposed in all of the Fe–Fe pairs at 4.63 Å, all at 6.52 Å and all at 6.55 Å", "energy_meV_per_magnetic_atom": -23}, {"order": "spins opposed in all of the Fe–Fe pairs at 4.63 Å, none at 6.52 Å and all at 6.55 Å", "energy_meV_per_magnetic_atom": -21}, {"order": "parallel spins", "energy_meV_per_magnetic_atom": 0}]}, "structure": {"cell": {"a": 13.119, "b": 9.258, "c": 9.252, "beta": 135.18}, "sites": [["Fe", "4e", 0.25, 0.25, 0], ["Rh", "4f", 0.25, 0.25, 0.5], ["Sb", "4i", 0.1622, 0, 0.3146], ["Sb", "4i", 0.1598, 0, 0.0006], ["Sb", "8j", 0.0038, 0.3442, 0.8427], ["Sb", "8j", 0.1564, 0.161, 0.6594]], "relaxed_in": "r²SCAN", "starting_structure": "a calculated one from the Alexandria database"}, "ground_state": {"method": "r²SCAN", "program": "dft", "energy_above_hull_meV_per_atom": 26}, "notes_on_the_results": {"notes": ["By their coarse meshes of k-points, the list's energies can be several meV off.", "Spins are opposed in all of the Fe–Fe pairs at 4.63 Å and in all at 6.52 Å.", "This is the lowest state found from 15 collinear starts. The list's distances and energies, per Fe, are from rougher runs with fewer k-points, on the structure relaxed from parallel spins. With the two compared states relaxed and with the full k-points, this state lies 26 meV per Fe below parallel spins. The list leaves out further states, from −12.4 up."]}}